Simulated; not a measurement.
{"title": "First ligand exchange, on GaAs(110), with one OH on each top Ga and one H on each top As: TiCl₄ binds at O–H and loses Cl as HCl", "sort": "first ligand exchange", "process": "Steps of this sort occur in a precursor's half-cycle of atomic layer deposition. These molecules and this surface are one of many combinations that were calculated for comparison, and need not be a working process.", "equation": "O–H* + TiCl₄ → O–TiCl₃* + HCl", "notation": "A star marks what is bound to the surface.", "surface": "GaAs(110), with one OH on each top Ga and one H on each top As", "molecules": ["TiCl₄, titanium tetrachloride", "HCl, hydrogen chloride"], "series": [{"series": "on several surfaces: TiCl₄ binds at X–H and loses Cl as HCl", "what_changes": "the surface", "here": "GaAs(110), with one OH on each top Ga and one H on each top As"}, {"series": "on GaAs(110), with one OH on each top Ga and one H on each top As: MCl₄ binds at O–H and loses Cl as HCl", "what_changes": "the central atom M", "here": "Ti"}, {"series": "on GaAs(110), with one OH on each top Ga and one H on each top As: TiL₄ binds at O–H and loses L as HL", "what_changes": "the ligand L", "here": "Cl"}], "method": {"slab": "The slab was cut from the bulk crystal, with 5 atomic layers and the same ending on its back. That and the lowest 2 atomic layers are held. The best arrangements from annealing with the learned potential PET-MAD-S were at most 0.01 eV lower in DFT. The cell has r²SCAN+rVV10's own lattice constants. For this record DFT relaxed all but the 42 held atoms of the slab's 96 (Ga₃₀As₃₀H₂₄O₁₂), in a periodic cell of 11.98 by 11.30 Å at 90° (1.35 nm²) that is 27.5 Å high.", "dft": "Plane-wave PAW DFT in our DFT code, with a cutoff of 540 eV (around which the plane waves fade out), a 2×2 mesh of k-points shifted from Γ by 0.5 and 0.5 of a step, Gaussian smearing of 0.01 eV and a dipole correction. Each gas is one molecule in a box, at the same cutoff. Structures were converged on r²SCAN+rVV10's own forces, to 0.03 eV/Å unless a doubt says otherwise, by our optimiser, in which a learned potential only chooses the next point. Each energy is then a single point with a search for lower electronic states, magnetic ones included. The values in HSE06-D3(BJ), rev-vdW-DF2, RPBE and ωB97M-V are such single points on r²SCAN+rVV10's structures, and not those methods' own minima or saddles. RPBE has no dispersion term, so can put a state that dispersion binds, as it does a large adsorbed molecule, far too high.", "search": "Paths were searched with the potential PET-MAD (PET-MAD-S 1.6, learned from r²SCAN without spin), with D3(BJ) added. From 4 choices of reacting atoms it relaxed 224 poses with the bonds half made, tried to climb from 32 of them to saddles, and drove the bonds from 20 other starts, and found 38 paths, repeats included. The choices were of these sorts: at an OH bonded to one Ga, with that group's own hydrogen; at an OH bonded to one Ga, with that group's own hydrogen, from a start that also touches an OH bonded to one Ga. A second learned potential made 147 further searches for saddles and relaxed 200 poses of the adsorbed gas. 7 of the lowest paths were then tried in DFT. The record gives one that runs downhill from the gas if there is one, and otherwise the lowest, preferring those without side reactions. Each saddle has a negative curvature in DFT, and was followed down on both sides. A lower path, or another reaction altogether, may exist. Any barrier between the gas and the path's start wasn't searched for in DFT.", "zero_point_terms": "They are harmonic, from the vibrations of 8 atoms at and around the reacting bonds, with all the others held. Each is for r²SCAN+rVV10's own states, and needn't suit a method whose value is between others.", "warnings": "The optimiser's points go through the program's interface for dynamics, which can warn of a trajectory's energy whenever the search jumps to an unrelated structure. A real change of electronic state at a given structure shows against its single point, and is then listed as a doubt."}, "known_errors": ["This sort of step missed our check against measurements. Against 4 measured apparent activation energies, of silanes with silica's OH and of water with Al–CH₃, with zero-point terms added, r²SCAN+rVV10 was off by 0.27 eV on average (31% of their mean size), and too low in 2. On the same structures the error was 0.26 eV (30%) in HSE06-D3(BJ), 0.28 eV (33%) in rev-vdW-DF2, 0.48 eV (56%) in RPBE. Of 5 differences over 0.3 eV between those cases, r²SCAN+rVV10 had the right sign in 3, and was off by 0.45 eV (55%) on average. One reference was measured in supercritical CO₂, and one is our slope through two measured rates. No barrier of a metal precursor, or on a nitride, was checked. As a rough test of energies, one molecule's ligand exchanges in r²SCAN+rVV10 released this share of a whole cycle's measured heat, which includes the film's condensation: 72% for Al₂O₃.", "In 97 random steps of this kind, searched with one potential, a second search with twice the tries found a path more than 0.1 eV lower, or one with no barrier, in 16, where barriers averaged 0.9 eV. Three slower ones hadn't ended, and neither search can find a mechanism that wasn't among its routes.", "On our structures, mostly of non-metals, VASP's single points repeated 133 of r²SCAN+rVV10's barriers to 0.008 eV on average (1% of their mean size), and 159 reaction energies to 0.012 eV (1%). A finer k-mesh moved such values by under 0.01 eV on average (under 1%), and by 0.17 eV at most.", "Energies are electronic ones, extrapolated to no smearing, with no zero-point, thermal or entropy terms and no spin–orbit coupling. They hold for this slab and coverage, and the slab's size wasn't varied for this case."], "doubts": ["Some of these results are doubtful; see the notes after them."], "reacting_bonds": {"site_and_mechanism": "at an OH bonded to one Ga, with that group's own hydrogen", "bonds_to_form": ["H62–Cl99", "Ti97–O61"], "bonds_to_break": ["O61–H62"], "bonds_free_to_break_or_stay": ["Ti97–Cl99"]}, "outcome": "One saddle was found on the path.", "values": [{"quantity": "barrier", "definition": "The energy of the saddle less that of the path's start.", "eV": null}, {"quantity": "saddle's energy from the gas", "definition": "The energy of the saddle less that of the reactants apart. It's negative where the saddle lies below the gas's level.", "eV": null}, {"quantity": "reverse barrier", "definition": "The energy of the saddle less that of the path's end.", "eV": null}, {"quantity": "largest rise", "definition": "Each method's own largest rise from one state to a later one, between the reactants and the products, among the states that it calculated. In r²SCAN+rVV10 it's from the path's start to the saddle.", "eV": null}, {"quantity": "adsorption energy", "definition": "The energy of the path's start less that of the reactants apart. It's negative where the gas binds, before it reacts. Only places near the reacting sites were searched.", "eV": {"r²SCAN+rVV10": -1.16, "HSE06-D3(BJ)": -1.32, "rev-vdW-DF2": -0.96, "RPBE": 0.12, "ωB97M-V": -1.22}, "agreement": "The slab's 4 methods with dispersion agree on the sign, and span 0.36 eV, or 31% of r²SCAN+rVV10's value. RPBE, without dispersion, has the opposite sign to r²SCAN+rVV10.", "zero_point_term_to_add_eV": {"r²SCAN+rVV10": 0.04}}, {"quantity": "reaction energy", "definition": "The energy of the products apart less that of the reactants apart. It's negative where the step releases energy. The surface after was relaxed from this path's end, and may not be in its lowest form.", "eV": {"r²SCAN+rVV10": -0.64, "HSE06-D3(BJ)": -0.86, "rev-vdW-DF2": -0.59, "RPBE": -0.09, "ωB97M-V": -0.79}, "agreement": "The slab's 4 methods with dispersion agree on the sign, and span 0.27 eV, or 42% of r²SCAN+rVV10's value. RPBE, without dispersion, has the same sign as r²SCAN+rVV10.", "zero_point_term_to_add_eV": {"r²SCAN+rVV10": -0.1}}, {"quantity": "reaction energy to the lowest product found", "definition": "The same equation's energy, to the lowest product of a separate search over sites and conformers, which a learned potential proposed and DFT relaxed. No path to that product was calculated. This case's series take this value. Its route or site, before it relaxed: at an OH bonded to one Ga, with that group's own hydrogen. In it O61 is bonded to Ti97 and Ga49; Ti97 is bonded to O61, Cl100, Cl99 and Cl101.", "eV": {"r²SCAN+rVV10": -0.75, "HSE06-D3(BJ)": -0.97, "rev-vdW-DF2": -0.69, "RPBE": -0.16, "ωB97M-V": -0.91}, "agreement": "The slab's 4 methods with dispersion agree on the sign, and span 0.28 eV, or 37% of r²SCAN+rVV10's value. RPBE, without dispersion, has the same sign as r²SCAN+rVV10."}, {"quantity": "reaction energy before anything leaves", "definition": "The energy of the path's end less that of the reactants apart.", "eV": {"r²SCAN+rVV10": -0.96, "HSE06-D3(BJ)": -1.19, "rev-vdW-DF2": -0.89, "RPBE": -0.08, "ωB97M-V": -1.09}, "agreement": "The slab's 4 methods with dispersion agree on the sign, and span 0.30 eV, or 31% of r²SCAN+rVV10's value. RPBE, without dispersion, has the same sign as r²SCAN+rVV10.", "zero_point_term_to_add_eV": {"r²SCAN+rVV10": -0.06}}, {"quantity": "desorption energy of what leaves", "definition": "The energy of the products apart less that of the path's end. It includes the surface's relaxation afterwards, and no barrier to it was searched for.", "eV": {"r²SCAN+rVV10": 0.32, "HSE06-D3(BJ)": 0.33, "rev-vdW-DF2": 0.29, "RPBE": -0.01, "ωB97M-V": 0.29}, "agreement": "The slab's 4 methods with dispersion agree on the sign, and span 0.04 eV, or 13% of r²SCAN+rVV10's value.", "zero_point_term_to_add_eV": {"r²SCAN+rVV10": -0.04}}], "notes": ["No rate is given, since the barrier or the vibrations that were calculated don't support one."], "states": {"about": "All of these are r²SCAN+rVV10's, unless a key names another method. An atom's number is its place in the cell, and a bonded neighbour is any atom within about 1.3 times the sum of the covalent radii, which at a saddle can be a mere contact. Energies count from the surface before the step, with any arriving gas far away. An imaginary wavenumber is from DFT's curvature along a direction that the optimiser's model gave, so its size is a lower limit. Stiff vibrations are the harmonic ones above 1300 cm⁻¹, of the atoms around the reacting bonds alone. A slab's gap and edges are those of the whole thin slab at its k-points, surface states and underside included, so they aren't the material's own. Those points omit Γ, so they can overstate even the slab's gap, and serve only to compare states. Where a molecule has no bound empty level, its LUMO is a state of its box. The dipole is the whole cell's, and is positive where its positive end is on top.", "in_order": [{"state": "the surface before the step", "is": "a minimum", "lengths_Å": {"O61–H62": 0.96}, "stiff_vibrations_per_cm": [3814], "bonded_neighbours_Å": {"O61": "H62 0.96, Ga49 1.81", "H62": "O61 0.96"}, "bader_charges_e": {"O61": -1.22, "H62": 0.57}, "gap_eV": {"r²SCAN+rVV10": 2.64, "HSE06-D3(BJ)": 3.11}, "band_edges_from_the_vacuum_eV": {"r²SCAN+rVV10": {"highest_filled": -5.56, "lowest_empty": -2.92}, "HSE06-D3(BJ)": {"highest_filled": -5.82, "lowest_empty": -2.71}}, "dipole_e_Å": 0.0}, {"state": "the arriving gas", "is": "a molecule of TiCl₄", "lengths_Å": {"Ti97–Cl99": 2.17}, "bonded_neighbours_Å": {"Ti97": "Cl101 2.17, Cl98 2.17, Cl99 2.17, Cl100 2.17", "Cl99": "Ti97 2.17"}, "bader_charges_e": {"Ti97": 2.03, "Cl99": -0.51}, "homo_lumo_gap_eV": {"r²SCAN+rVV10": 4.07, "HSE06-D3(BJ)": 5.11}}, {"state": "the path's start", "is": "a minimum", "energy_eV": -1.16, "lengths_Å": {"H62–Cl99": 2.46, "Ti97–O61": 1.99, "O61–H62": 0.97, "Ti97–Cl99": 2.31}, "stiff_vibrations_per_cm": [3709], "bonded_neighbours_Å": {"O61": "H62 0.97, Ga49 1.93, Ti97 1.99", "H62": "O61 0.97", "Ti97": "O61 1.99, Cl98 2.20, Cl101 2.21, Cl100 2.29, Cl99 2.31", "Cl99": "Ti97 2.31"}, "bader_charges_e": {"O61": -1.24, "H62": 0.6, "Ti97": 2.11, "Cl99": -0.62, "sum over the atoms from the gas": -0.15}, "gap_eV": {"r²SCAN+rVV10": 1.48, "HSE06-D3(BJ)": 2.17}, "dipole_e_Å": -0.42}, {"state": "the saddle", "is": "a saddle", "energy_eV": -0.52, "lengths_Å": {"H62–Cl99": 1.5, "Ti97–O61": 1.81, "O61–H62": 1.28, "Ti97–Cl99": 2.91}, "angles_deg": {"O61–H62–Cl99": 154, "Ti97–Cl99–H62": 49, "H62–O61–Ti97": 91, "Cl99–Ti97–O61": 65}, "imaginary_wavenumber_per_cm": 685, "bonded_neighbours_Å": {"O61": "Ti97 1.81, Ga49 1.92", "H62": "Cl99 1.50", "Ti97": "O61 1.81, Cl100 2.19, Cl98 2.20, Cl101 2.21, Cl99 2.91", "Cl99": "H62 1.50, Ti97 2.91"}, "bader_charges_e": {"O61": -1.18, "H62": 0.51, "Ti97": 2.1, "Cl99": -0.59}, "gap_eV": {"r²SCAN+rVV10": 1.44, "HSE06-D3(BJ)": 2.13}, "dipole_e_Å": -0.28}, {"state": "the path's end", "is": "a minimum", "energy_eV": -0.96, "lengths_Å": {"H62–Cl99": 1.3, "Ti97–O61": 1.7, "O61–H62": 4.34, "Ti97–Cl99": 4.9}, "stiff_vibrations_per_cm": [2719], "bonded_neighbours_Å": {"O61": "Ti97 1.70, Ga49 1.89", "H62": "Cl99 1.30", "Ti97": "O61 1.70, Cl100 2.20, Cl101 2.21, Cl98 2.25", "Cl99": "H62 1.30"}, "bader_charges_e": {"O61": -1.1, "H62": 0.34, "Ti97": 2.09, "Cl99": -0.35}, "gap_eV": {"r²SCAN+rVV10": 1.73, "HSE06-D3(BJ)": 2.44}, "dipole_e_Å": -0.17}, {"state": "the surface after the step", "is": "a minimum", "lengths_Å": {"Ti97–O61": 1.71}, "bonded_neighbours_Å": {"O61": "Ti97 1.71, Ga49 1.88", "Ti97": "O61 1.71, Cl100 2.21, Cl101 2.21, Cl98 2.22"}, "bader_charges_e": {"O61": -1.11, "Ti97": 2.09}, "gap_eV": {"r²SCAN+rVV10": 1.97, "HSE06-D3(BJ)": 2.67}, "band_edges_from_the_vacuum_eV": {"r²SCAN+rVV10": {"highest_filled": -5.88, "lowest_empty": -3.91}, "HSE06-D3(BJ)": {"highest_filled": -6.13, "lowest_empty": -3.46}}, "dipole_e_Å": -0.24}, {"state": "the leaving gas", "is": "a molecule of HCl", "lengths_Å": {"H62–Cl99": 1.28}, "stiff_vibrations_per_cm": [2973], "bonded_neighbours_Å": {"H62": "Cl99 1.28", "Cl99": "H62 1.28"}, "bader_charges_e": {"H62": 0.29, "Cl99": -0.29}, "homo_lumo_gap_eV": {"r²SCAN+rVV10": 7.77, "HSE06-D3(BJ)": 8.29}}]}, "structures": {"about": "Positions in Å of the reacting groups and the atoms that hold them, with the vacuum along +z. The slab is periodic in its plane, so two bonded atoms may be printed a cell apart. The minima and saddles are r²SCAN+rVV10's.", "the path's start": "Ga49 4.00 11.39 15.97; O61 4.00 10.05 17.36; H62 4.00 9.14 17.03; Ti97 3.98 10.09 19.36; Cl98 5.84 10.11 20.55; Cl99 3.99 7.79 19.09; Cl100 3.99 12.34 18.97; Cl101 2.11 10.11 20.52", "the saddle": "Ga49 4.00 11.37 15.96; O61 4.01 10.39 17.61; H62 4.00 9.15 17.91; Ti97 3.99 10.86 19.37; Cl98 5.87 10.46 20.44; Cl99 3.99 7.99 18.87; Cl100 4.00 13.05 19.24; Cl101 2.07 10.48 20.38", "the path's end": "Ga49 3.99 11.33 15.90; O61 4.01 10.20 17.41; H62 5.85 7.06 19.77; Ti97 3.96 10.22 19.12; Cl98 5.87 9.36 19.93; Cl99 5.90 5.76 19.74; Cl100 3.75 12.33 19.70; Cl101 2.26 8.99 19.81"}, "notes_on_the_results": {"doubts": ["Another proposed path, which might be lower, came to nothing in DFT. The path has a hump, at which no saddle was found."]}, "run_times": ["search for the step's paths with the learned potential PET-MAD and D3(BJ) (101 atoms): 5,342 s on 16 vCPUs (Intel Xeon).", "first guesses at the step's saddles with the learned potential PET-MAD and D3(BJ) (101 atoms): 407 s on 16 vCPUs (AMD EPYC).", "searches for saddles and their ends with a learned potential, and not DFT, 3 runs (101 atoms): 32 to 113 s each on one shared H100.", "turning groups about their bonds, with no energies: 5 s on 4 vCPUs (Intel Xeon).", "relaxations with a learned potential, and not DFT, 2 runs (99 to 101 atoms): 27 to 28 s each on one shared H100.", "checks of the proposed structures with the learned potential PET-MAD and D3(BJ), 2 runs (101 atoms): 26 to 679 s each on 8 vCPUs (AMD EPYC).", "r²SCAN+rVV10 relaxation in our DFT code, with the learned potential PET-MAD choosing the steps, 9 runs (96 to 101 atoms): 53 to 390 s each on 16 vCPUs (AMD EPYC, Intel Xeon).", "r²SCAN+rVV10 single point in our DFT code, with a search for lower electronic states, 12 runs (96 to 101 atoms): 147 to 1,146 s each on 16 vCPUs (AMD EPYC, Intel Xeon).", "r²SCAN+rVV10 relaxation of a molecule in our DFT code, with the learned potential PET-MAD choosing the steps, 2 runs (2 to 5 atoms): 19 to 32 s each on 8 vCPUs (AMD EPYC, Intel Xeon).", "r²SCAN+rVV10 single point of a molecule in our DFT code, with a search for lower electronic states, 2 runs (2 to 5 atoms): 27 to 35 s each on 8 vCPUs (AMD EPYC, Intel Xeon).", "r²SCAN+rVV10 search for saddles and their ends in our DFT code, with the learned potential PET-MAD choosing the steps (101 atoms): 14,450 s on 16 vCPUs (Intel Xeon).", "search for the lowest product with the learned potential PET-MAD and D3(BJ) (101 atoms): 467 s on 16 vCPUs (AMD EPYC).", "rev-vdW-DF2 single point in our DFT code, with a search for lower electronic states, 2 runs (96 to 99 atoms): 128 to 164 s each on 16 vCPUs (AMD EPYC).", "RPBE single point in our DFT code, with a search for lower electronic states, 2 runs (96 to 99 atoms): 107 to 309 s each on 16 vCPUs (AMD EPYC, Intel Xeon).", "HSE06-D3(BJ) single point in our DFT code, with a search for lower electronic states (99 atoms): 28 s on one H100.", "ωB97M-V single point in our DFT code, with a search for lower electronic states (99 atoms): 80 s on one H100.", "rev-vdW-DF2 single point of a molecule in our DFT code, with a search for lower electronic states, 2 runs (2 to 5 atoms): 17 to 35 s each on 8 vCPUs (AMD EPYC, Intel Xeon).", "RPBE single point of a molecule in our DFT code, with a search for lower electronic states, 2 runs (2 to 5 atoms): 7 to 14 s each on 8 vCPUs (AMD EPYC, Intel Xeon).", "HSE06-D3(BJ) single point of a molecule in our DFT code, with a search for lower electronic states, 2 runs (2 to 5 atoms): 29 to 30 s each on 8 vCPUs (AMD EPYC, Intel Xeon).", "ωB97M-V single point of a molecule in our DFT code, with a search for lower electronic states, 2 runs (2 to 5 atoms): 73 s each on 8 vCPUs (AMD EPYC, Intel Xeon).", "HSE06-D3(BJ) single point in our DFT code, with a search for lower electronic states (96 atoms): 29 s on one H200.", "ωB97M-V single point in our DFT code, with a search for lower electronic states (96 atoms): 72 s on one H200.", "rev-vdW-DF2 single points on 4 structures in our DFT code, with a search for lower electronic states (101 atoms): 473 s on 16 vCPUs (AMD EPYC).", "RPBE single points on 4 structures in our DFT code, with a search for lower electronic states (101 atoms): 334 s on 16 vCPUs (AMD EPYC).", "HSE06-D3(BJ) single points on 4 structures in our DFT code, with a search for lower electronic states (101 atoms): 105 s on one H100.", "ωB97M-V single points on 4 structures in our DFT code, with a search for lower electronic states (101 atoms): 343 s on one H100.", "r²SCAN+rVV10 force constants by finite differences in our DFT code, 5 runs (96 to 101 atoms): 766 to 3,196 s each on 16 vCPUs (AMD EPYC, Intel Xeon).", "r²SCAN+rVV10 force constants by finite differences in our DFT code, 2 runs (2 to 5 atoms): 61 to 121 s each on 8 vCPUs (AMD EPYC, Intel Xeon)."]}